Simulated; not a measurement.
{"property": "hyperfine couplings of a paramagnetic defect, as ESR and ENDOR would see them", "host": "silicon", "formula": "Si", "defect": "a vacancy of Si", "symbol": "v_Si", "charge": 1, "spin_S": "1/2", "method": "Every coupling is calculated by DFT, and not measured, in the plane-wave PAW program VASP 6.6.1 (a patched build), with the tensors as in Szász, Hornos, Marsman and Gali (Phys. Rev. B 88, 075202). Each is under its method's name: the screened hybrid HSE06; DD-PBE0, an unscreened hybrid with a share of 1/ε∞ = 0.089 of exact exchange (with ε∞ from HSE06 in our DFT code); the meta-GGA r²SCAN; or the GGA PBEsol. With less exact exchange a trapped carrier tends to spread further. The cell has 216 sites, on r²SCAN's lattice from our DFT code, with the Γ point alone, a cutoff of 280 eV and the PAW files Si_GW. The starting structure and the spin came from an earlier search over sites, shapes and spins, in r²SCAN and HSE06 in our DFT code. HSE06 relaxed it at that spin, aiming at forces under 0.05 eV/Å. Each method was then made self-consistent at that one structure and spin, from HSE06's orbitals. To show the one k-point's error, which is probably smaller in the hybrids, PBEsol was also run on a 2×2×2 Monkhorst–Pack mesh. It leaves out the frozen core's polarisation at Si. The calculation is scalar-relativistic, with no spin–orbit coupling, and so has no g shift and no orbital term. It has no vibrations either. Nuclear spins, moments and abundances are from EasySpin's table, after Stone (IAEA INDC(NDS)-0658 and 0650).", "lab_check": "For nuclei other than transition-metal guests' own, the method passed its check against 73 measured couplings of 45 centres: HSE06's median error in a coupling's size was 7%, with 65 within 30%. DD-PBE0's was 7%, r²SCAN's 10% and PBEsol's 19%. HSE06's median error in 16 measured quadrupole couplings' sizes was 8%, and 58 of 71 centres had the point group of their source's model. Signs weren't checked, and many of the measured values were read from abstracts or from others' tables. Another 8 measured centres have no finished calculation.", "known_error": "In tests in HSE06 on a few centres, the largest coupling of the atom with the most spin changed by up to 7% in a cell twice as large (5 centres, in SiC, AlN, Si₃N₄ and HfO₂), by up to 3% with a higher cutoff and finer grids (9 centres), and by under 1% when relaxed further (10). In the first two of those tests, weaker couplings changed by up to 11% and 6%. All of those were at the Γ point. For five more centres in smaller cells of InGaZnO₄, In₂O₃ and ZnO, three of them at a mean-value point, the higher cutoff and finer grids changed none by over 4%. In narrower gaps the spin reaches further, and the errors are larger: for Se⁺ in Si, in PBEsol, 512 sites on a mesh changed the nearest Si's coupling by about 20%, and a weaker one by over a factor of two. Each PAW file was tested on a few small radicals or free ions, against all-electron X2C in PySCF in the same functional, with the coupling's operator by our own code. Each isotope below has VASP's error in a for the worst test with s-like spin, and for the worst with pure p or d spin, whose a comes from polarisation alone, where there was such a test. Those errors are percentages of the all-electron HSE06 value, and a positive one lies on the side away from zero. With p or d spin, much of r²SCAN's and PBEsol's difference from HSE06 in a is this error in the core's treatment, so b and the atoms' spins compare the functionals more fairly. The field gradients weren't tested in that way. Quadrupole couplings of B, Zn, Ga, Ge and In may be somewhat off. Searching 61 defects again, with three times the random moves, found a lower state at 7 of their 183 stable charges (4%).", "definitions": "Couplings are for H = S·A·I, with the state's whole spin S, and include the sign of the isotope's magnetic moment. The isotropic part a is the contact term. The axial part b is half of the dipolar principal value of largest size, so an axial tensor has a + 2b along its axis and a − b across it. At g = 2, 28.0 MHz splits a line by 1 mT. Vzz is the electric field gradient's principal value of largest size, and η is |Vxx − Vyy|/|Vzz|. In the methods other than HSE06, b and Vzz are from the principal values whose axes lie nearest to HSE06's. An atom's spin is the net spin, in electrons, of all the space that is nearer to it than to any other atom, so a vacancy's is shared among its neighbours. The parts by angular momentum are those within its PAW sphere, which misses much of a diffuse orbital and can take in some of a neighbour's. Places are in Å from the defect's middle. They and the axes are in the Cartesian frame of the primitive cell below. A small v is a vacancy.", "notes": ["The search's own lowest state was relaxed too, and in HSE06 lies 0.07 eV below this one, which is too close to tell which is the ground state.", "In VASP its structure or its spin's place differs clearly from the start's, so it may not be the lowest state of this charge.", "Its relaxation ended with a force of 0.16 eV/Å.", "The search's lowest state has its spin on one dangling bond, but ESR finds a tetragonal distortion (Watkins, Fiz. Tverd. Tela 41, no. 5, 1999), so this state was started from the neutral vacancy's structure by our choice."], "structure_in_HSE06": {"in_words": "A 4-fold site of Si is empty.", "atoms_as_element_x_y_z_spin": ["Si -1.39 -1.25 1.25 0.16", "Si -1.39 1.25 -1.25 0.16", "Si 1.39 -1.27 -1.27 0.16", "Si 1.39 1.27 1.27 0.16"]}, "spin_on_all_atoms_by_element": {"HSE06": {"Si": 1.0}, "DD-PBE0": {"Si": 1.0}, "r²SCAN": {"Si": 1.0}, "PBEsol": {"Si": 1.0}, "PBEsol on the mesh": {"Si": 1.0}}, "isotopes": {"²⁹Si": {"I": "1/2", "γ/2π_MHz/T": -8.465, "natural_abundance_percent": 4.6832, "tests_on_radicals": {"with s-like spin": {"all_electron_a_in_HSE06_MHz": -416, "VASP's_error_percent": {"HSE06": 1, "r²SCAN": -5, "PBEsol": 2}}, "with pure p spin": {"all_electron_a_in_HSE06_MHz": -145, "VASP's_error_percent": {"HSE06": 3, "r²SCAN": -15, "PBEsol": 8}}, "VASP's_error_in_b_in_HSE06_percent": -1}}}, "about_the_shells": "No symmetry was imposed on the runs. The approximate point group has those of the crystal's operations that keep the nearby atoms within 0.07 Å (0.2 Å in a flexible network, if its bonds match), and the main spins and their couplings within 15%, in HSE06 or on a mesh if one was run. Spins and tensors are averaged over it, since the supercell and its k-point often have less symmetry than the defect. Where they split like nuclei by more than that, the group found is too low. A shell is the nuclei of one element that lie about as far from the defect's middle and whose principal values match within about 5% of the largest, by symmetry or by chance. Its values are their mean, and its place, neighbours and axis are those of one of them. Only the defect's own atoms, those with the most spin and the most strongly coupled are given, and none that lies nearly as close to the defect's image in the next cell. The values are for one frozen structure, whose spin can be gathered on fewer atoms than ESR finds. A real centre that hops or tunnels between like distortions shows their average, and one on another of the host's sites may differ.", "approximate_point_group": "D2d", "shells": [{"nucleus": "²⁹Si", "count": 4, "role": "the one with the most spin in HSE06", "place_Å": "-1.39 -1.25 1.25", "neighbours": "3 Si at 2.34 to 2.40 Å", "spin_on_each_atom": {"HSE06": 0.16, "DD-PBE0": 0.145, "r²SCAN": 0.16, "PBEsol": 0.125, "PBEsol on the mesh": 0.138}, "spin_in_its_sphere_in_HSE06": {"s": 0.013, "p": 0.051, "d": 0.001}, "isotropic_a_MHz": {"HSE06": -113, "DD-PBE0": -102, "r²SCAN": -133, "PBEsol": -93.7, "PBEsol on the mesh": -109}, "axial_b_MHz": {"HSE06": -17.1, "DD-PBE0": -15.6, "r²SCAN": -17.2, "PBEsol": -13.0, "PBEsol on the mesh": -13.8}, "principal_values_in_HSE06_MHz": [-147, -97.1, -95.1], "axis_of_b_in_HSE06": "0.69 0.51 -0.51"}, {"nucleus": "²⁹Si", "count": 8, "place_Å": "-4.08 4.07 -1.37", "from_the_nearest_atom_with_the_most_spin_Å": 3.9, "neighbours": "4 Si at 2.35 to 2.39 Å", "spin_on_each_atom": {"HSE06": 0.015, "DD-PBE0": 0.014, "r²SCAN": 0.015, "PBEsol": 0.014, "PBEsol on the mesh": 0.014}, "spin_in_its_sphere_in_HSE06": {"s": 0.001, "p": 0.006}, "isotropic_a_MHz": {"PBEsol": -7.11, "PBEsol on the mesh": -11.9}, "axial_b_MHz": {"HSE06": -2.02, "DD-PBE0": -2.03, "r²SCAN": -2.07, "PBEsol": -1.92, "PBEsol on the mesh": -1.61}, "principal_values_in_HSE06_MHz": [-13.2, -7.32, -6.89], "axis_of_b_in_HSE06": "0.68 -0.56 0.47"}, {"nucleus": "²⁹Si", "count": 8, "place_Å": "-2.73 -0.03 -2.69", "from_the_nearest_atom_with_the_most_spin_Å": 2.35, "neighbours": "4 Si at 2.34 to 2.39 Å", "spin_on_each_atom": {"HSE06": 0.021, "DD-PBE0": 0.02, "r²SCAN": 0.019, "PBEsol": 0.019, "PBEsol on the mesh": 0.018}, "spin_in_its_sphere_in_HSE06": {"s": 0.001, "p": 0.006, "d": 0.001}, "isotropic_a_MHz": {"PBEsol": -6.0, "PBEsol on the mesh": -8.71}, "axial_b_MHz": {"HSE06": -2.67, "DD-PBE0": -2.58, "r²SCAN": -2.61, "PBEsol": -2.42, "PBEsol on the mesh": -1.87}, "principal_values_in_HSE06_MHz": [-12.8, -5.28, -4.33], "axis_of_b_in_HSE06": "0.76 0.39 0.52"}, {"nucleus": "²⁹Si", "count": 4, "place_Å": "-1.37 -4.04 4.04", "from_the_nearest_atom_with_the_most_spin_Å": 3.95, "neighbours": "4 Si at 2.35 to 2.41 Å", "spin_on_each_atom": {"HSE06": 0.004, "DD-PBE0": 0.005, "r²SCAN": 0.006, "PBEsol": 0.006, "PBEsol on the mesh": 0.007}, "spin_in_its_sphere_in_HSE06": {"p": 0.002}, "isotropic_a_MHz": {"PBEsol": -4.6, "PBEsol on the mesh": -7.59}, "axial_b_MHz": {"HSE06": -0.79, "DD-PBE0": -0.94, "r²SCAN": -1.03, "PBEsol": -0.99, "PBEsol on the mesh": -0.93}, "principal_values_in_HSE06_MHz": [-6.23, -4.05, -3.65], "axis_of_b_in_HSE06": "0.88 0.34 -0.34"}, {"nucleus": "²⁹Si", "count": 8, "caution": "Some of these results are doubtful; see the notes after them.", "place_Å": "-5.44 5.44 0.01", "from_the_nearest_atom_with_the_most_spin_Å": 5.96, "neighbours": "4 Si at 2.35 to 2.37 Å", "spin_on_each_atom": {"HSE06": 0.007, "DD-PBE0": 0.007, "r²SCAN": 0.008, "PBEsol": 0.007, "PBEsol on the mesh": 0.007}, "spin_in_its_sphere_in_HSE06": {"p": 0.003}, "isotropic_a_MHz": {"HSE06": -3.57, "DD-PBE0": -3.26, "r²SCAN": -4.54, "PBEsol": -3.42, "PBEsol on the mesh": -6.98}, "axial_b_MHz": {"HSE06": -0.98, "DD-PBE0": -1.03, "r²SCAN": -1.05, "PBEsol": -1.04, "PBEsol on the mesh": -0.64}, "principal_values_in_HSE06_MHz": [-5.54, -2.63, -2.55], "axis_of_b_in_HSE06": "0.68 -0.63 -0.38", "notes_on_the_results": {"caution": ["Between the one k-point and the mesh, PBEsol differs by over a third in this shell's largest hyperfine coupling, so every method is rough there."]}}, {"nucleus": "²⁹Si", "count": 4, "place_Å": "0.00 -2.64 -2.64", "from_the_nearest_atom_with_the_most_spin_Å": 2.39, "neighbours": "4 Si at 2.35 to 2.41 Å", "spin_on_each_atom": {"HSE06": -0.003, "DD-PBE0": 0.0, "r²SCAN": -0.002, "PBEsol": 0.002, "PBEsol on the mesh": 0.006}, "spin_in_its_sphere_in_HSE06": {"p": -0.003, "d": 0.001}, "isotropic_a_MHz": {"PBEsol": 2.27, "PBEsol on the mesh": -2.06}, "axial_b_MHz": {"HSE06": 0.89, "DD-PBE0": 0.59, "r²SCAN": 0.69, "PBEsol": 0.35, "PBEsol on the mesh": 0.16}, "principal_values_in_HSE06_MHz": [5.47, 3.09, 2.49], "axis_of_b_in_HSE06": "0.27 0.68 0.68"}], "agreement_between_methods": {"about": "Each is against HSE06. The overlap is 1 − Σ|s − s′|/Σ(|s| + |s′|) over all atoms, and is 1 where their spins are the same. The counts and the mean are over the shells above that have a principal value of 5 MHz or more in HSE06, and the mean is of the changes' sizes, in the principal value whose axis lies nearest to that of HSE06's largest.", "DD-PBE0": {"overlap_of_the_atoms'_spins": 0.94, "shells_with_the_same_sign_of_a": "6 of 6", "same_strongest_shell": true, "mean_change_in_the_largest_principal_value_percent": 10}, "r²SCAN": {"overlap_of_the_atoms'_spins": 0.97, "shells_with_the_same_sign_of_a": "6 of 6", "same_strongest_shell": true, "mean_change_in_the_largest_principal_value_percent": 18}, "PBEsol": {"overlap_of_the_atoms'_spins": 0.85, "shells_with_the_same_sign_of_a": "6 of 6", "same_strongest_shell": true, "mean_change_in_the_largest_principal_value_percent": 17}}, "host_crystal": {"space_group": "Fd-3m", "primitive_cell_Å": ["0.0000 2.7221 -2.7221", "-2.7221 -2.7221 0.0000", "0.0000 2.7221 2.7221"], "supercell_matrix": [[-3, -6, -3], [-3, 0, 3], [-3, 0, -3]], "nearest_image_Å": 16.3}, "run_times": ["a rough start in PBEsol or PBEsol+U, an HSE06 relaxation, and the couplings in HSE06 and then in the three other methods, and in PBEsol on a mesh, in VASP (215 atoms): 16,947 s on 32 vCPUs (Intel Xeon).", "a rough start in PBEsol or PBEsol+U and an HSE06 relaxation of the other state, in VASP (215 atoms): 663 s on 32 vCPUs (Intel Xeon)."]}